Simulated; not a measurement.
{"material": "amorphous Ca₀.₈Si₀.₂O₁.₂ on monolayer WSe₂", "family": "amorphous insulators on monolayer channels", "design": {"channel": "WSe2", "host": "Ca", "guest": "Si", "share": 0.2, "nitrogen": 0}, "what": "one cell of amorphous Ca₀.₈Si₀.₂O₁.₂", "formula": "Ca40O60Si10", "method": "Quenched from the melt with the learned potential PET-MAD, which also gave the vibrations, and relaxed with its cell in r²SCAN (our DFT code). The gap with vibrations is from one snapshot, so its difference from the gap at rest is noisy. A gap is at Γ. It passes over one filled level for every 20 anions, and up to as many empty ones that are spread over fewer than ten atoms. Our DFT code is version 0.2.0, and VASP is version 6.6.1, in our patched build r10. PET-MAD gives forces in two ways, as the gradient of its energy and by a quicker direct prediction, which needn't agree with it. This cell was quenched with the gradient, and the glasses in the method's own check against measurements with the direct forces. The optical permittivity is from r²SCAN in VASP.", "check_against_measurements": {"summary": "This method failed its check, against 20 barriers for holes by photoemission on MoS₂ and WS₂ of one or more layers. A change of insulator was 1.31 eV off (root mean square), where 0.5 was allowed and predicting no change gives 1.28. The values were 1.0 eV off, and the worst, one each of TiO₂ and ZnO, 2.5 eV. Three changes of channel on silica were 0.95 eV off, against 0.57. Six conduction edges by internal photoemission were from 0.4 eV too low to 1.4 eV too high. These figures are from before hydrogen was tethered to the anions in the melt. The channel's gap, which the barrier for electrons subtracts, is unchecked, as are the density, the permittivity and the bonds.", "properties": {}}, "caveats": ["By our own rule, a cell is partly crystallised if its cations' strongest Bragg peak is over half a perfect crystal's. Glassy ones have 0.15 to 0.4 of it, and some lie between.", "The hybrid's gaps of these glasses can miss those of real films by about 2 eV either way. Silica's is 9.9 eV against a measured 8.9 (Afanas'ev and Stesmans, 2000)."], "quench_ps": 14.1, "partly_crystallised": false, "density_g_cm3": 2.842, "optical_permittivity_zz": 2.945, "gap_ev": {"r2scan": 3.907, "hse06": 4.892, "dielectric_dependent_pbe0": 6.425, "dielectric_dependent_pbe0_with_vibrations": 6.166}, "cations": {"Ca": {"anions_around": 5.45, "median_bond_angstrom": 2.344}, "Si": {"anions_around": 4.0, "median_bond_angstrom": 1.638}}, "largest_force_left_ev_angstrom": 0.059, "structure_from_learned_potential": {"lattice_angstrom": [[11.859, 0.0, 0.0], [0.0, 11.859, 0.0], [0.0, 0.0, 11.859]], "sites_fractional": [["Ca", 0.5587, 0.1237, 0.1507], ["O", 0.7384, 0.8891, 0.4561], ["Si", 0.0544, 0.3227, 0.1681], ["Ca", 0.9043, 0.2404, 0.6652], ["O", 0.8028, 0.5067, 0.0799], ["O", 0.1653, 0.2616, 0.216], ["O", 0.0325, 0.1036, 0.3599], ["Ca", 0.8916, 0.4493, 0.4474], ["Si", 0.3245, 0.4995, 0.5252], ["O", 0.4244, 0.3764, 0.9623], ["Si", 0.2998, 0.8318, 0.4384], ["O", 0.5294, 0.5313, 0.7461], ["O", 0.9663, 0.5897, 0.9598], ["O", 0.6534, 0.7313, 0.5854], ["Ca", 0.6877, 0.6582, 0.1373], ["Ca", 0.8404, 0.7705, 0.3307], ["Ca", 0.5774, 0.6396, 0.8874], ["O", 0.5681, 0.2638, 0.51], ["Ca", 0.1794, 0.7288, 0.6955], ["Ca", 0.7724, 0.9308, 0.0868], ["O", 0.7582, 0.184, 0.4148], ["Ca", 0.8527, 0.1976, 0.2365], ["Ca", 0.7957, 0.2002, 0.9223], ["O", 0.97, 0.1693, 0.8362], ["Ca", 0.0791, 0.7009, 0.4495], ["O", 0.2232, 0.4863, 0.4293], ["O", 0.1017, 0.4268, 0.0907], ["O", 0.2639, 0.728, 0.3554], ["O", 0.604, 0.9308, 0.1991], ["Ca", 0.3628, 0.7785, 0.9519], ["Ca", 0.3635, 0.4488, 0.7912], ["O", 0.1028, 0.9811, 0.1822], ["O", 0.4459, 0.5129, 0.463], ["O", 0.1706, 0.7479, 0.8917], ["Ca", 0.617, 0.137, 0.6535], ["Ca", 0.0448, 0.3315, 0.9114], ["O", 0.0387, 0.6352, 0.6242], ["Ca", 0.2325, 0.8402, 0.1933], ["O", 0.3115, 0.3884, 0.6085], ["O", 0.8493, 0.7621, 0.1393], ["O", 0.8482, 0.8283, 0.6472], ["Ca", 0.9967, 0.7633, 0.0308], ["Ca", 0.6942, 0.4284, 0.7424], ["O", 0.3783, 0.1567, 0.1221], ["O", 0.6644, 0.6802, 0.3203], ["Ca", 0.2806, 0.3005, 0.0618], ["Ca", 0.2481, 0.5724, 0.2552], ["Ca", 0.5724, 0.8321, 0.3705], ["Ca", 0.6435, 0.5573, 0.4667], ["O", 0.2538, 0.0927, 0.6085], ["Ca", 0.4204, 0.359, 0.3292], ["O", 0.7607, 0.591, 0.8649], ["O", 0.1984, 0.1886, 0.9249], ["Ca", 0.8911, 0.9776, 0.7737], ["Ca", 0.1209, 0.4669, 0.6472], ["Ca", 0.0709, 0.0839, 0.0178], ["O", 0.976, 0.3677, 0.272], ["Ca", 0.3642, 0.9488, 0.6697], ["O", 0.192, 0.9273, 0.7652], ["O", 0.2976, 0.601, 0.6163], ["O", 0.0045, 0.8859, 0.3718], ["O", 0.8617, 0.3979, 0.8874], ["O", 0.4236, 0.8273, 0.4977], ["O", 0.9423, 0.6135, 0.3588], ["O", 0.0145, 0.3457, 0.5548], ["O", 0.8822, 0.0082, 0.2287], ["O", 0.3708, 0.5889, 0.9705], ["O", 0.4569, 0.797, 0.7913], ["O", 0.5744, 0.2553, 0.2882], ["O", 0.7796, 0.501, 0.5926], ["O", 0.3095, 0.2338, 0.3969], ["Si", 0.1564, 0.8856, 0.8892], ["Ca", 0.1307, 0.2965, 0.412], ["O", 0.0258, 0.9191, 0.9168], ["Si", 0.7252, 0.8486, 0.5892], ["Ca", 0.6725, 0.3855, 0.1576], ["Ca", 0.859, 0.6432, 0.6851], ["O", 0.5015, 0.9791, 0.0092], ["O", 0.7201, 0.215, 0.1014], ["Si", 0.6532, 0.2732, 0.4021], ["Si", 0.0091, 0.9911, 0.2809], ["O", 0.5657, 0.5235, 0.0624], ["O", 0.6058, 0.7904, 0.0205], ["O", 0.4696, 0.0778, 0.761], ["O", 0.282, 0.9444, 0.3616], ["O", 0.3722, 0.4591, 0.1624], ["O", 0.4158, 0.8131, 0.1402], ["O", 0.9723, 0.0662, 0.6161], ["Ca", 0.9651, 0.5596, 0.1805], ["Ca", 0.3774, 0.2192, 0.5643], ["O", 0.2407, 0.934, 0.9855], ["O", 0.1709, 0.4497, 0.8276], ["Si", 0.8473, 0.5206, 0.9477], ["O", 0.7653, 0.0025, 0.9141], ["Ca", 0.3647, 0.0893, 0.9373], ["O", 0.9808, 0.2383, 0.0885], ["Ca", 0.8621, 0.0335, 0.4667], ["Ca", 0.1249, 0.0056, 0.5082], ["Ca", 0.1357, 0.1195, 0.749], ["Ca", 0.5943, 0.9399, 0.8413], ["O", 0.7095, 0.3974, 0.3687], ["O", 0.1322, 0.677, 0.1418], ["O", 0.7319, 0.2411, 0.7432], ["O", 0.2066, 0.834, 0.5408], ["Ca", 0.4757, 0.6838, 0.6388], ["Si", 0.4356, 0.4878, 0.0413], ["O", 0.6705, 0.9547, 0.6581], ["Ca", 0.1626, 0.5702, 0.9702], ["Ca", 0.2682, 0.1086, 0.2661], ["Si", 0.5279, 0.877, 0.0969]]}, "structure_after_r2scan": {"lattice_angstrom": [[11.987, -0.187, -0.188], [-0.187, 12.024, 0.172], [-0.188, 0.172, 11.538]], "sites_fractional": [["Ca", 0.5556, 0.1193, 0.1475], ["O", 0.7511, 0.8846, 0.4613], ["Si", 0.0498, 0.3127, 0.1589], ["Ca", 0.8934, 0.2305, 0.6531], ["O", 0.8075, 0.5034, 0.0889], ["O", 0.1592, 0.2491, 0.203], ["O", 0.0512, 0.0906, 0.3544], ["Ca", 0.8857, 0.4469, 0.4491], ["Si", 0.3175, 0.5049, 0.5201], ["O", 0.4238, 0.3817, 0.9568], ["Si", 0.3068, 0.8417, 0.4368], ["O", 0.5326, 0.5396, 0.7378], ["O", 0.9645, 0.601, 0.9671], ["O", 0.6418, 0.74, 0.5813], ["Ca", 0.6959, 0.6548, 0.1418], ["Ca", 0.8466, 0.758, 0.3451], ["Ca", 0.5823, 0.6455, 0.8837], ["O", 0.5639, 0.2708, 0.509], ["Ca", 0.1853, 0.7246, 0.6976], ["Ca", 0.7698, 0.9282, 0.097], ["O", 0.7616, 0.1961, 0.4343], ["Ca", 0.847, 0.1987, 0.2314], ["Ca", 0.7986, 0.2004, 0.9236], ["O", 0.9652, 0.168, 0.831], ["Ca", 0.0971, 0.6826, 0.4381], ["O", 0.2068, 0.5038, 0.4304], ["O", 0.094, 0.4176, 0.0786], ["O", 0.2771, 0.7364, 0.3567], ["O", 0.6026, 0.9315, 0.2053], ["Ca", 0.3622, 0.7785, 0.9514], ["Ca", 0.361, 0.4653, 0.7867], ["O", 0.0755, 0.9547, 0.1669], ["O", 0.4309, 0.5209, 0.4464], ["O", 0.169, 0.7497, 0.892], ["Ca", 0.6201, 0.1367, 0.6475], ["Ca", 0.0423, 0.332, 0.8995], ["O", 0.0453, 0.6342, 0.6207], ["Ca", 0.2354, 0.8466, 0.1885], ["O", 0.3073, 0.3925, 0.6044], ["O", 0.8497, 0.7676, 0.148], ["O", 0.8408, 0.8141, 0.6706], ["Ca", 0.0016, 0.7728, 0.0505], ["Ca", 0.6949, 0.4306, 0.7485], ["O", 0.3767, 0.1552, 0.1191], ["O", 0.6679, 0.6771, 0.3272], ["Ca", 0.2803, 0.2994, 0.0552], ["Ca", 0.2845, 0.5857, 0.2594], ["Ca", 0.582, 0.8262, 0.379], ["Ca", 0.6391, 0.5581, 0.4779], ["O", 0.2442, 0.0991, 0.5993], ["Ca", 0.4383, 0.36, 0.3322], ["O", 0.759, 0.5902, 0.8707], ["O", 0.1957, 0.1862, 0.9176], ["Ca", 0.8813, 0.9746, 0.7775], ["Ca", 0.1196, 0.4664, 0.6393], ["Ca", 0.0633, 0.0837, 0.0101], ["O", 0.979, 0.3539, 0.2684], ["Ca", 0.3584, 0.9544, 0.6645], ["O", 0.1918, 0.9313, 0.7614], ["O", 0.3007, 0.6013, 0.617], ["O", 0.0048, 0.8777, 0.3765], ["O", 0.8658, 0.4068, 0.8899], ["O", 0.4307, 0.8477, 0.4975], ["O", 0.9455, 0.6034, 0.3591], ["O", 0.0121, 0.3389, 0.5539], ["O", 0.8754, 0.0125, 0.2453], ["O", 0.3717, 0.5905, 0.9662], ["O", 0.4533, 0.8026, 0.789], ["O", 0.5813, 0.2457, 0.2874], ["O", 0.7839, 0.506, 0.5965], ["O", 0.3114, 0.2512, 0.3956], ["Si", 0.1544, 0.885, 0.8868], ["Ca", 0.1275, 0.2887, 0.4112], ["O", 0.0264, 0.917, 0.9103], ["Si", 0.728, 0.8464, 0.5975], ["Ca", 0.6688, 0.3833, 0.1499], ["Ca", 0.877, 0.6361, 0.6998], ["O", 0.4934, 0.9723, 0.0089], ["O", 0.7139, 0.217, 0.0967], ["Si", 0.6545, 0.2761, 0.4058], ["Si", 0.0062, 0.9816, 0.2806], ["O", 0.5677, 0.5269, 0.0592], ["O", 0.6067, 0.7929, 0.0268], ["O", 0.4708, 0.0804, 0.7508], ["O", 0.2789, 0.9497, 0.3548], ["O", 0.3784, 0.4561, 0.1617], ["O", 0.4177, 0.8036, 0.1448], ["O", 0.967, 0.0591, 0.6135], ["Ca", 0.9794, 0.5474, 0.1847], ["Ca", 0.3741, 0.225, 0.5742], ["O", 0.2399, 0.9304, 0.9888], ["O", 0.169, 0.4568, 0.8254], ["Si", 0.8496, 0.5239, 0.9546], ["O", 0.7631, 0.0067, 0.9213], ["Ca", 0.357, 0.0851, 0.9361], ["O", 0.9694, 0.2304, 0.08], ["Ca", 0.8593, 0.0343, 0.4571], ["Ca", 0.1155, 0.9881, 0.5152], ["Ca", 0.1256, 0.1192, 0.7401], ["Ca", 0.5917, 0.9451, 0.8427], ["O", 0.701, 0.4028, 0.3686], ["O", 0.1417, 0.6705, 0.1514], ["O", 0.73, 0.2457, 0.7424], ["O", 0.2194, 0.8341, 0.5433], ["Ca", 0.4704, 0.6963, 0.6356], ["Si", 0.4373, 0.4897, 0.0377], ["O", 0.684, 0.9571, 0.6615], ["Ca", 0.1571, 0.5721, 0.9723], ["Ca", 0.271, 0.1182, 0.2745], ["Si", 0.5274, 0.8726, 0.1017]]}, "run_times": ["r²SCAN and HSE06 on the channel in our DFT code, 2 runs (3 to 12 atoms): 24 to 45 s each on 16 vCPUs (AMD EPYC, Intel Xeon).", "melt and quench of the film with PET-MAD, 16 runs (144 atoms): 2,120 to 3,485 s each on 4 vCPUs (AMD EPYC).", "relaxation of the sheet on the film with PET-MAD and D3, 16 runs (180 atoms): 430 to 1,348 s each on 4 vCPUs (AMD EPYC).", "r²SCAN+rVV10 relaxation of the stack in our DFT code, 16 runs (180 atoms): 93 to 253 s each on 16 vCPUs (AMD EPYC, Intel Xeon).", "melt, quench and vibrations of the glass with PET-MAD, on its energy's gradient, 6 runs (110 atoms): 2,086 to 2,393 s each on 4 vCPUs (Intel Xeon).", "r²SCAN relaxation of the glass in our DFT code, 6 runs (110 atoms): 94 to 356 s each on 16 vCPUs (AMD EPYC, Intel Xeon).", "levels of the glass in our DFT code, once with HSE06 and twice with dielectric-dependent PBE0, 6 runs (110 atoms): 266 to 454 s each on 16 vCPUs (AMD EPYC, Intel Xeon)."]}